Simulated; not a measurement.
{"formula": "CsPbCuF6", "space_group": "Imma", "property": "band gap", "method": {"name": "HSE06, without phonons or spin–orbit coupling, but for the values that name the coupling", "program": "dft", "known_error": "In our tests on 44 magnetic insulators of 3d metals, HSE06 missed the measured gap, mostly an edge of absorption, by 0.7 eV on average, and was usually too wide."}, "notes": ["Whether the gap is direct is judged in the zone of the magnetic cell, which is twice as large as the crystal's primitive cell and folds its bands.", "That is with the moments along c, and is only an estimate, since a magnet's band edges may be other states in the two methods.", "The remaining notes are on the crystal's structure and ground state.", "r²SCAN can choose the wrong magnetic order, or give one to a crystal that really has none."], "caution": "The crystal's structure or ground state is in some doubt; see the notes after the results.", "values": {"band_gap_eV": 1.51, "gap_type": "direct", "least_direct_gap_eV": 1.51, "band_gap_with_spin_orbit_eV": 1.5}, "structure": {"cell": {"a": 7.454, "b": 8.176, "c": 10.387}, "sites": [["Cs", "4e", 0, 0.25, 0.597], ["Pb", "4a", 0, 0, 0], ["Cu", "4c", 0.25, 0.25, 0.25], ["F", "4e", 0, 0.25, 0.2114], ["F", "4e", 0, 0.25, 0.8823], ["F", "16j", 0.2262, 0.0871, 0.3773]], "relaxed_in": "r²SCAN", "starting_structure": "a calculated one from the Alexandria database"}, "ground_state": {"method": "r²SCAN", "program": "dft", "energy_above_hull_meV_per_atom": 51, "band_gap_eV": 0.26, "band_gap_with_spin_orbit_eV": 0.25, "magnetic_order": "antiferromagnetic"}, "notes_on_the_results": {"notes": ["The gap with spin–orbit coupling is HSE06's, less the 0.01 eV that the coupling takes from the gap in r²SCAN on this structure.", "The coupling changes the ground state's gap by at most a third, and on average narrows its direct gaps by under a third of the least one, so the bands are taken not to be inverted by it.", "The remaining notes are on the crystal's structure and ground state.", "Against the structure on which the magnetic orders were first compared, the lowest one's relaxation strains the crystal by up to 2.3% and shifts atoms by up to 0.07 Å.", "The ground state's band edges weren't searched for again with spin–orbit coupling, so its gap with that may be too wide."]}, "run_times": {"this_property": ["HSE06 single point with band energies (36 atoms, 18 k-points, bands at 6 k-points, spin-polarised): 48 s on 32 vCPUs (AMD EPYC)."]}}